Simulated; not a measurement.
{"formula": "Sr3NpO6", "space_group": "R-3", "property": "orbital make-up of the electronic states", "method": {"name": "r²SCAN+U (U = 1 eV on Np), with Löwdin's projections of the states", "program": "dft", "known_error": "We haven't tested it with a U on an f shell, and without a U another choice of orbitals often changes a share by 10 to 60% of itself, and typically moves a centre by 0.1 eV, or by 0.3 for an early metal's d and 0.7 for a metal's p."}, "notes": ["The DFT code projects the states on free atoms' orbitals, made orthogonal by Löwdin's method, and our own script averages over energy, so counts and shares are approximate.", "A shell's centre is the mean energy of the middle 80% of its filled states, over all its element's atoms, and its marks are the means around their 10% and 90% points. Its count includes its share of the bonds, so a formally empty shell has one too.", "What a shell has below the lowest energy that is counted, as in the 2s bands of N, O and F, is left out, so its count can be short.", "Energies are from the valence-band top, and states are counted down to −12 eV. A shell may have gaps between its marks, so its centre is a mean and needn't be a level. Weight in a distant band can pull a mark far out, and the centre too.", "The U lowers the filled states of the shell that it acts on and raises the empty ones, so these figures depend on its size.", "In reality the 5f states of Np are much changed by spin–orbit coupling and by correlation, which are left out, so their figures are only a rough guide.", "The shares of the highest filled and the lowest empty state are means over any states that are degenerate with them. Those within 0.3 eV can differ, since a flatter band nearby can outweigh that state.", "The rest of the states lies in shells that aren't named, such as most elements' outer s, or in no orbital, as between the atoms. Most metals' empty p shells aren't projected on, so their neighbours' counts and shares take in part of that weight.", "The empty d shell of Sr is projected on for the shares, and not for the counts.", "The d shells of Sr and Np are wide enough to take in part of the neighbours' states, so their weight in the filled states can be too high.", "The remaining notes are on the crystal's structure and ground state.", "The ground state's moments on neptunium are the spins alone, without the orbital moments that spin–orbit coupling brings. The real moments on neptunium, and their order, may be quite different, or they may vanish.", "With spin–orbit coupling a gap in r²SCAN+U is usually too narrow, so it needn't be nearer the real one than the gap without.", "r²SCAN+U can choose the wrong magnetic order, or give one to a crystal that really has none."], "caution": "The crystal's structure or ground state is in some doubt; see the notes after the results.", "structure": {"cell": {"a": 10.07, "c": 11.851}, "sites": [["Sr", "18f", 0.038, 0.2678, 0.2101], ["Np", "3a", 0, 0, 0], ["Np", "3b", 0, 0, 0.5], ["O", "18f", 0.0256, 0.1749, 0.8935], ["O", "18f", 0.0287, 0.1889, 0.4079]], "relaxed_in": "r²SCAN+U (U = 1 eV on Np)", "starting_structure": "a calculated one from the Alexandria database"}, "values": {"filled_shells": {"Np 6d": {"electrons_per_atom": 1.7, "centre_eV": -2.69, "lower_mark_eV": -3.0, "upper_mark_eV": -2.3}, "Np 5f": {"electrons_per_atom": 3.5, "centre_eV": -1.1, "lower_mark_eV": -2.1, "upper_mark_eV": 0.0}, "O 2p": {"electrons_per_atom": 4.9, "centre_eV": -1.58, "lower_mark_eV": -2.8, "upper_mark_eV": -0.4}}, "shares_within_0.3_eV_of_the_valence_band_top_percent": {"Np 5f": 48, "O 2p": 45, "Sr 4d": 2, "the rest": 5}, "shares_within_0.3_eV_of_the_conduction_band_bottom_percent": {"Np 5f": 83, "O 2p": 12, "Sr 4d": 3, "the rest": 2}, "shares_of_the_highest_filled_state_percent": {"Np 5f": 92, "O 2p": 7, "Sr 4d": 1, "the rest": 1}, "shares_of_the_lowest_empty_state_percent": {"Np 5f": 86, "O 2p": 9, "Sr 4d": 4, "the rest": 1}}, "ground_state": {"method": "r²SCAN+U", "program": "dft", "energy_above_hull_meV_per_atom": 0, "magnetic_order": "ferrimagnetic", "kind_of_order_is_decided_in_this_method": false}, "notes_on_the_results": {"notes": ["The remaining notes are on the crystal's structure and ground state.", "The magnetic order is undecided, since the lowest states are too close to rank with confidence. Its opposed Np moments are equal, as in an antiferromagnet, and it counts as ferrimagnetic only because no symmetry relates their sites.", "The electrons with a U may settle in several states, and this is the lowest that a search found in this cell."]}, "run_times": {"this_property": ["r²SCAN+U single point with density of states, 2 runs (20 atoms, 4×4×4 k-mesh, 8×8×8 k-mesh for the density of states, spin-polarised): 93 s to 2.0 min each on 16 vCPUs (Intel Xeon).", "Of these, the runs added for the analysis of the shells (methods run: r²SCAN+U) used 25 vCPU-minutes.", "Of these, the runs added for the analysis of the band edges (methods run: r²SCAN+U) used 32 vCPU-minutes.", "A calculation may also rest on runs that weren't added for it."]}}